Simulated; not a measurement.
{"formula": "Hf2TiNbC4", "space_group": "P2/m", "property": "electric field gradients and quadrupole couplings", "method": {"name": "r²SCAN", "program": "dft", "known_error": "In our tests on 74 crystals, 83 quadrupole couplings of various elements lay typically 10% from the measured ones, and within 25% four times in five, though small ones can be far off."}, "notes": ["The gradients are for atoms at rest. Vzz is the tensor's principal value of largest size. A coupling is the size of eQVzz/h, for the isotope's tabulated quadrupole moment Q (Stone, IAEA, INDC(NDS)-0833, 2021). A site's number counts its element's sites in the structure's order.", "Spin–orbit coupling is left out, which can move the gradients at and beside Hf. In our tests it moved some heavy elements' by next to nothing, and Bi's in Bi₂Se₃ by over half."], "caution": "Some of these results are doubtful; see the notes after them.", "structure": {"cell": {"a": 5.538, "b": 3.2, "c": 5.543, "beta": 109.45}, "sites": [["Hf", "1a", 0, 0, 0], ["Hf", "1e", 0.5, 0.5, 0], ["Ti", "1f", 0, 0.5, 0.5], ["Nb", "1g", 0.5, 0, 0.5], ["C", "2m", 0.2453, 0, 0.7396], ["C", "2n", 0.2514, 0.5, 0.2589]], "relaxed_in": "r²SCAN", "starting_structure": "a calculated one from the Alexandria database"}, "values": {"sites": {"Hf1": {"Vzz_1e21_V_per_m2": 2.66, "asymmetry": 0.23, "isotope": "177Hf", "quadrupole_coupling_size_MHz": 217, "highest_NQR_line_MHz": 46.2}, "Hf2": {"Vzz_1e21_V_per_m2": 3.02, "asymmetry": 0.43, "isotope": "177Hf", "quadrupole_coupling_size_MHz": 246, "highest_NQR_line_MHz": 51.7}, "Ti": {"Vzz_1e21_V_per_m2": -0.83, "asymmetry": 0.59, "isotope": "49Ti", "quadrupole_coupling_size_MHz": 4.94, "highest_NQR_line_MHz": 1.02}, "Nb": {"Vzz_1e21_V_per_m2": 1.53, "asymmetry": 0.95, "Vzz_axis": "along b", "isotope": "93Nb", "quadrupole_coupling_size_MHz": 11.9, "highest_NQR_line_MHz": 1.82}, "C1": {"Vzz_1e21_V_per_m2": -0.19, "asymmetry": 0.02}, "C2": {"Vzz_1e21_V_per_m2": 0.17, "asymmetry": 0.44}}}, "ground_state": {"method": "r²SCAN", "program": "dft", "energy_above_hull_meV_per_atom": 22, "magnetic_order": "none"}, "notes_on_the_results": {"notes": ["By Löwdin's projections, Nb's d orbitals hold 3.82 electrons, and dxy + dx²−y² − (dxz + dyz)/2 − dz² is +0.02, with z along the axis of Vzz. These counts move charge from anions to cations, so they compare only between sites with like neighbours, and to about 0.03 electron. A positive imbalance makes Vzz more positive, but uneven p orbitals, which aren't counted, often outweigh it.", "At Hf1, Hf2, Ti, C1 and C2, a coarser mesh of k-points may change the gradient by up to a quarter, or by 0.04 × 10²¹ V/m² where it is small.", "Where the asymmetry is near 1, Vzz's sign and axis say little."]}, "run_times": {"this_property": ["r²SCAN single point with electric field gradients, 2 runs (8 atoms): 16 s (1,920 k-points) and 33 s (4,368 k-points) on 16 vCPUs (AMD EPYC).", "r²SCAN single point (8 atoms, 1,008 k-points): 14 s on 16 vCPUs (AMD EPYC).", "Together these used 17 vCPU-minutes."]}}